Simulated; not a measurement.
{"pair": "V–As", "atomic_numbers": [23, 33], "series": ["Short-range repulsion between V and another atom", "Short-range repulsion between As and another atom"], "about": "The energy of two neutral atoms as they're pushed together, over that of the separate atoms in the same method. It sets how an ion scatters and slows in plasma etching, sputtering and implantation. Each value is that of the lowest electronic state found with the nuclei at rest. A real collision can be too fast to stay in that state, and can eject electrons, and in a solid the neighbours change the last few eV.", "method": "All-electron calculations in PySCF, spin-unrestricted, with scalar relativity (spin-free X2C), Gaussian nuclei, density fitting and no spin–orbit coupling. The basis is Dyall's uncontracted all-electron triple-zeta one, to which we added even-tempered diffuse functions, and d and f functions in its gaps. It has no counterpoise correction. Of the functionals, r²SCAN is the main one, and only ωB97M-V has a term for dispersion.", "search": "At each distance r²SCAN searched the spins and the numbers of filled σ, π, δ and φ orbitals, in the like double-zeta basis, with real orbitals and the symmetry C2v. It moved one electron at a time, tried the neighbouring distances' configurations and orbitals, and tried opposite spins on the two atoms. The other methods ranked up to twelve of its configurations within 2 eV of its lowest, in that basis. Its own lowest few and each of theirs were then run in the triple-zeta basis, where each method gives its lowest. They all start from r²SCAN's orbitals, so they can miss a state that it puts higher or lacks, as where Hartree–Fock would part the two spins further, or slide into another of the same symmetry. No solution's stability was tested, so one may be a saddle point, and too high. For each free atom, up to eight within 2 eV were run in every method. A d-block atom was also run from every high-spin filling of its s and d orbitals, and of their hybrids. Under about 100 eV, Hartree–Fock then made a like search of its own for the pair, and gives the lower of its two results. MP2 and CCSD(T) weren't run on that search's states.", "correlated_methods": "CCSD(T) is unrestricted MP2 in the triple-zeta basis, plus the difference between CCSD(T) and MP2 in the double-zeta one, without its highest empty orbitals. For the pair it's the lowest over the configurations that are lowest in r²SCAN, ωB97M-V or MP2. A run with an amplitude over 0.6 has broken down, and isn't counted, for the pair or for an atom. CCSD(T) also needs the same Hartree–Fock determinant in both bases. So under 100 eV it isn't given where a jump in the difference between their MP2 correlation energies suggests otherwise, as at about 0.2% of points. MP2 and CCSD(T) correlate the outer 36 of the 56 electrons, and are given only at distances where a gap still lies between those and the rest. In MP2 tests of four heavy pairs that freeze shallow shells, that raised the repulsion by up to 4% at 20 to 110 eV, and by up to 16% at a few eV.", "formulas": "ZBL, Kr–C and Molière aren't calculations of this pair. They're the general screened Coulomb formulas that simulators of sputtering and implantation use, with the last two on Firsov's screening length, as in SDTrimSP's manual (Mutzke et al., report IPP 2019-02).", "numerical_checks": "A sample of 89 pairs was searched again, about twice as widely. Atoms with open d shells are the hardest to search, and there is one such atom in 39 of those pairs, and two in 14. Of the sample's 1845 distances, the second search was over 0.05 eV lower at 5 (at worst by 0.08 eV, for Mg–La at 2.2 Å, or 4% of its energy of 2.11 eV), and the first at 4 (at worst by 0.12 eV, for Br–Zr at 2 Å, or 7.1% of its energy of -1.67 eV). At 24 test geometries of 12 pairs, a much finer grid, exact integrals on the same density, and dropping fewer nearly dependent functions each moved r²SCAN's repulsion by at most 0.004 eV, and at most 0.7%.", "lab_check": "This sort of pair hasn't been checked against measurements, which we have only for pairs of noble gases. Pairs of noble gases missed our check against 26 curves of 14 pairs, which were fitted to the scattering of fast beams between 1954 and 1974, and mostly come from one review (Leonas, Sov. Phys. Usp. 15, 266 (1973)). At the middles of those curves, from 0.4 to 78 eV, r²SCAN's closest approach is off by a mean 5.4% (the mark was 5%, the signed mean is +3.7% and the worst 13%), CCSD(T)'s by 5.4% and the ZBL formula's by 9.7%. In its changes between pairs, of a mean 0.61 Å, r²SCAN is off by 21% (the mark was a third), with the right sign in 219 of the 222 over 0.1 Å.", "doubts": ["CCSD(T) puts the free V atom's configuration that is lowest in r²SCAN 0.3 eV over another. So the two methods' curves end in unlike atoms, and r²SCAN's last few eV are less sure, as are the formulas' errors against them."], "free_atoms_in_r²SCAN": {"V": {"spin": 5, "highest_filled_level_eV": -2.8, "spin_in_other_methods": {"ωB97M-V": 3, "Hartree–Fock": 3, "CCSD(T)": 3}}, "As": {"spin": 3, "highest_filled_level_eV": -6.31}}, "energies_eV": [{"distance_Å": 0.25, "r²SCAN": 8146.1, "LDA": 8127.1, "PBE0": 8142.4, "ωB97M-V": 8146.3, "Hartree–Fock": 8155.5, "MP2": 8148.0, "CCSD(T)": 8149.1, "ZBL": 8226.0, "Kr–C": 8242.5, "Molière": 8194.5}, {"distance_Å": 0.3, "r²SCAN": 5297.3, "LDA": 5280.8, "PBE0": 5294.3, "ωB97M-V": 5297.5, "Hartree–Fock": 5306.2, "MP2": 5298.6, "CCSD(T)": 5299.6, "ZBL": 5358.5, "Kr–C": 5420.4, "Molière": 5562.1}, {"distance_Å": 0.35, "r²SCAN": 3649.6, "LDA": 3635.3, "PBE0": 3647.0, "ωB97M-V": 3649.9, "Hartree–Fock": 3657.6, "MP2": 3651.2, "CCSD(T)": 3651.9, "ZBL": 3641.6, "Kr–C": 3710.6, "Molière": 3952.0}, {"distance_Å": 0.4, "r²SCAN": 2561.1, "LDA": 2549.3, "PBE0": 2559.3, "ωB97M-V": 2561.4, "Hartree–Fock": 2569.4, "MP2": 2561.9, "CCSD(T)": 2563.1, "ZBL": 2558.1, "Kr–C": 2618.9, "Molière": 2900.6}, {"distance_Å": 0.45, "r²SCAN": 1777.1, "LDA": 1767.9, "PBE0": 1775.6, "ωB97M-V": 1777.3, "Hartree–Fock": 1782.3, "MP2": 1776.8, "CCSD(T)": 1777.6, "ZBL": 1845.6, "Kr–C": 1894.0, "Molière": 2179.8}, {"distance_Å": 0.5, "r²SCAN": 1265.3, "LDA": 1257.7, "PBE0": 1264.2, "ωB97M-V": 1265.6, "Hartree–Fock": 1269.7, "MP2": 1264.7, "CCSD(T)": 1265.5, "ZBL": 1360.9, "Kr–C": 1397.7, "Molière": 1667.0}, {"distance_Å": 0.6, "r²SCAN": 696.6, "LDA": 690.9, "PBE0": 696.1, "ωB97M-V": 697.1, "Hartree–Fock": 701.3, "MP2": 695.9, "CCSD(T)": 697.0, "ZBL": 779.2, "Kr–C": 799.3, "Molière": 1011.7}, {"distance_Å": 0.7, "r²SCAN": 419.2, "LDA": 414.4, "PBE0": 419.1, "ωB97M-V": 419.8, "Hartree–Fock": 425.3, "MP2": 418.6, "CCSD(T)": 420.0, "ZBL": 470.0, "Kr–C": 481.1, "Molière": 635.0}, {"distance_Å": 0.8, "r²SCAN": 263.9, "LDA": 259.4, "PBE0": 264.1, "ωB97M-V": 264.5, "Hartree–Fock": 271.7, "MP2": 263.0, "CCSD(T)": 265.0, "ZBL": 294.6, "Kr–C": 301.0, "Molière": 407.8}, {"distance_Å": 0.9, "r²SCAN": 167.5, "LDA": 163.1, "PBE0": 167.8, "ωB97M-V": 168.1, "Hartree–Fock": 176.2, "MP2": 165.9, "CCSD(T)": 168.5, "ZBL": 190.3, "Kr–C": 194.0, "Molière": 266.3}, {"distance_Å": 1.0, "r²SCAN": 106.0, "LDA": 102.4, "PBE0": 106.4, "ωB97M-V": 106.8, "Hartree–Fock": 113.1, "MP2": 104.4, "CCSD(T)": 107.0, "ZBL": 126.0, "Kr–C": 128.0, "Molière": 176.1}, {"distance_Å": 1.1, "r²SCAN": 66.87, "LDA": 63.88, "PBE0": 67.37, "ωB97M-V": 67.63, "Hartree–Fock": 72.92, "MP2": 66.87, "CCSD(T)": 67.86, "ZBL": 85.11, "Kr–C": 85.87, "Molière": 117.7}, {"distance_Å": 1.2, "r²SCAN": 41.66, "LDA": 39.24, "PBE0": 42.15, "ωB97M-V": 42.52, "Hartree–Fock": 47.22, "MP2": 41.61, "CCSD(T)": 42.53, "ZBL": 58.56, "Kr–C": 58.42, "Molière": 79.29}, {"distance_Å": 1.3, "r²SCAN": 25.9, "LDA": 23.72, "PBE0": 26.37, "ωB97M-V": 26.71, "Hartree–Fock": 31.14, "MP2": 25.88, "CCSD(T)": 26.69, "ZBL": 40.95, "Kr–C": 40.18, "Molière": 53.8}, {"distance_Å": 1.4, "r²SCAN": 15.92, "LDA": 13.91, "PBE0": 16.36, "ωB97M-V": 16.67, "Hartree–Fock": 20.93, "MP2": 15.96, "CCSD(T)": 16.64, "ZBL": 29.06, "Kr–C": 27.88, "Molière": 36.72}, {"distance_Å": 1.5, "r²SCAN": 9.446, "LDA": 7.517, "PBE0": 9.867, "ωB97M-V": 10.11, "Hartree–Fock": 14.25, "MP2": 9.178, "CCSD(T)": 10.07, "ZBL": 20.91, "Kr–C": 19.48, "Molière": 25.19}, {"distance_Å": 1.6, "r²SCAN": 4.867, "LDA": 2.885, "PBE0": 5.291, "ωB97M-V": 5.459, "Hartree–Fock": 9.787, "MP2": 4.567, "CCSD(T)": 5.217, "ZBL": 15.24, "Kr–C": 13.69, "Molière": 17.36}, {"distance_Å": 1.8, "r²SCAN": -0.214, "LDA": -1.957, "PBE0": 0.218, "ωB97M-V": 0.42, "Hartree–Fock": 4.324, "MP2": 0.133, "CCSD(T)": 0.206, "ZBL": 8.373, "Kr–C": 6.852, "Molière": 8.336}, {"distance_Å": 2.0, "r²SCAN": -2.073, "LDA": -3.593, "PBE0": -1.689, "ωB97M-V": -1.467, "Hartree–Fock": 1.639, "MP2": -1.105, "CCSD(T)": -1.713, "ZBL": 4.783, "Kr–C": 3.48, "Molière": 4.054}], "closest_approach": {"about": "The turning point of a head-on collision with that energy in the centre-of-mass frame, by interpolating each method's energies.", "values": [{"energy_eV": 1, "distance_Å": {"r²SCAN": 1.731, "LDA": 1.657, "PBE0": 1.753, "ωB97M-V": 1.764, "MP2": 1.735, "CCSD(T)": 1.752, "ZBL": 2.622, "Kr–C": 2.376, "Molière": 2.396}, "formulas'_errors_in_%_of_r²SCAN's_distance": {"ZBL": 51.4, "Kr–C": 37.3, "Molière": 38.4}, "of_the_methods_but_Hartree–Fock": {"spread_in_%_of_r²SCAN's_distance": 6.2, "against_ZBL": "all stop the atoms closer together"}}, {"energy_eV": 3, "distance_Å": {"r²SCAN": 1.654, "LDA": 1.597, "PBE0": 1.669, "ωB97M-V": 1.675, "Hartree–Fock": 1.879, "MP2": 1.648, "CCSD(T)": 1.667, "ZBL": 2.176, "Kr–C": 2.044, "Molière": 2.084}, "formulas'_errors_in_%_of_r²SCAN's_distance": {"ZBL": 31.5, "Kr–C": 23.6, "Molière": 26.0}, "of_the_methods_but_Hartree–Fock": {"spread_in_%_of_r²SCAN's_distance": 4.7, "against_ZBL": "all stop the atoms closer together"}}, {"energy_eV": 10, "distance_Å": {"r²SCAN": 1.49, "LDA": 1.457, "PBE0": 1.498, "ωB97M-V": 1.502, "Hartree–Fock": 1.594, "MP2": 1.486, "CCSD(T)": 1.501, "ZBL": 1.739, "Kr–C": 1.69, "Molière": 1.75}, "formulas'_errors_in_%_of_r²SCAN's_distance": {"ZBL": 16.7, "Kr–C": 13.4, "Molière": 17.5}, "of_the_methods_but_Hartree–Fock": {"spread_in_%_of_r²SCAN's_distance": 3.0, "against_ZBL": "all stop the atoms closer together"}}, {"energy_eV": 30, "distance_Å": {"r²SCAN": 1.269, "LDA": 1.254, "PBE0": 1.273, "ωB97M-V": 1.275, "Hartree–Fock": 1.309, "MP2": 1.269, "CCSD(T)": 1.275, "ZBL": 1.391, "Kr–C": 1.38, "Molière": 1.453}, "formulas'_errors_in_%_of_r²SCAN's_distance": {"ZBL": 9.6, "Kr–C": 8.7, "Molière": 14.5}, "of_the_methods_but_Hartree–Fock": {"spread_in_%_of_r²SCAN's_distance": 1.7, "against_ZBL": "all stop the atoms closer together"}}, {"energy_eV": 100, "distance_Å": {"r²SCAN": 1.013, "LDA": 1.005, "PBE0": 1.014, "ωB97M-V": 1.014, "Hartree–Fock": 1.028, "MP2": 1.01, "CCSD(T)": 1.015, "ZBL": 1.058, "Kr–C": 1.061, "Molière": 1.141}, "formulas'_errors_in_%_of_r²SCAN's_distance": {"ZBL": 4.5, "Kr–C": 4.8, "Molière": 12.7}, "of_the_methods_but_Hartree–Fock": {"spread_in_%_of_r²SCAN's_distance": 1.0, "against_ZBL": "all stop the atoms closer together"}}, {"energy_eV": 300, "distance_Å": {"r²SCAN": 0.772, "LDA": 0.769, "PBE0": 0.772, "ωB97M-V": 0.772, "Hartree–Fock": 0.777, "MP2": 0.771, "CCSD(T)": 0.773, "ZBL": 0.796, "Kr–C": 0.801, "Molière": 0.872}, "formulas'_errors_in_%_of_r²SCAN's_distance": {"ZBL": 3.1, "Kr–C": 3.7, "Molière": 12.9}, "of_the_methods_but_Hartree–Fock": {"spread_in_%_of_r²SCAN's_distance": 0.5, "against_ZBL": "all stop the atoms closer together"}}, {"energy_eV": 1000, "distance_Å": {"r²SCAN": 0.537, "LDA": 0.536, "PBE0": 0.537, "ωB97M-V": 0.537, "Hartree–Fock": 0.538, "MP2": 0.537, "CCSD(T)": 0.537, "ZBL": 0.554, "Kr–C": 0.559, "Molière": 0.602}, "formulas'_errors_in_%_of_r²SCAN's_distance": {"ZBL": 3.1, "Kr–C": 4.0, "Molière": 12.1}, "of_the_methods_but_Hartree–Fock": {"spread_in_%_of_r²SCAN's_distance": 0.2, "against_ZBL": "all stop the atoms closer together"}}, {"energy_eV": 3000, "distance_Å": {"r²SCAN": 0.3776, "LDA": 0.377, "PBE0": 0.3775, "ωB97M-V": 0.3777, "Hartree–Fock": 0.3781, "MP2": 0.3777, "CCSD(T)": 0.3778, "ZBL": 0.3769, "Kr–C": 0.38, "Molière": 0.3943}, "formulas'_errors_in_%_of_r²SCAN's_distance": {"ZBL": -0.2, "Kr–C": 0.6, "Molière": 4.4}, "of_the_methods_but_Hartree–Fock": {"spread_in_%_of_r²SCAN's_distance": 0.2, "against_ZBL": "all stop the atoms farther apart"}}]}, "momentum_transfer_cross_section": {"about": "The classical scattering integral of 1 − cos θ over the impact area, at that energy in the centre-of-mass frame, by our own quadrature. A calculated curve counts only where it's positive, so the pair's attraction is left out. The nuclear stopping is the energy that the moving atom loses to one at rest, integrated over the impact area, and so is that area times half its loss in a head-on collision. It's for the elements' mean masses, and leaves out electronic stopping.", "values": [{"energy_eV": 100, "area_Å²": {"r²SCAN": 3.75, "LDA": 3.7, "PBE0": 3.76, "ωB97M-V": 3.77, "MP2": 3.75, "CCSD(T)": 3.78, "ZBL": 4.16, "Kr–C": 4.17, "Molière": 4.76}, "formulas'_errors_in_%_of_r²SCAN's_area": {"ZBL": 10.8, "Kr–C": 11.2, "Molière": 26.7}, "nuclear_stopping": {"V on As": {"energy_in_the_laboratory_eV": 168, "eV_Å²": {"r²SCAN": 304.0, "ZBL": 337.0}}, "As on V": {"energy_in_the_laboratory_eV": 247, "eV_Å²": {"r²SCAN": 447.0, "ZBL": 495.0}}}}, {"energy_eV": 300, "area_Å²": {"r²SCAN": 2.29, "LDA": 2.27, "PBE0": 2.3, "ωB97M-V": 2.3, "MP2": 2.29, "CCSD(T)": 2.3, "ZBL": 2.43, "Kr–C": 2.46, "Molière": 2.89}, "formulas'_errors_in_%_of_r²SCAN's_area": {"ZBL": 5.8, "Kr–C": 7.1, "Molière": 26.0}, "nuclear_stopping": {"V on As": {"energy_in_the_laboratory_eV": 504, "eV_Å²": {"r²SCAN": 557.0, "ZBL": 590.0}}, "As on V": {"energy_in_the_laboratory_eV": 741, "eV_Å²": {"r²SCAN": 820.0, "ZBL": 867.0}}}}, {"energy_eV": 1000, "area_Å²": {"r²SCAN": 1.16, "LDA": 1.15, "PBE0": 1.15, "ωB97M-V": 1.16, "MP2": 1.15, "CCSD(T)": 1.16, "ZBL": 1.23, "Kr–C": 1.25, "Molière": 1.47}, "formulas'_errors_in_%_of_r²SCAN's_area": {"ZBL": 6.3, "Kr–C": 8.0, "Molière": 27.7}, "nuclear_stopping": {"V on As": {"energy_in_the_laboratory_eV": 1680, "eV_Å²": {"r²SCAN": 935.0, "ZBL": 994.0}}, "As on V": {"energy_in_the_laboratory_eV": 2471, "eV_Å²": {"r²SCAN": 1380.0, "ZBL": 1460.0}}}}, {"energy_eV": 3000, "area_Å²": {"r²SCAN": 0.583, "LDA": 0.581, "PBE0": 0.583, "ωB97M-V": 0.583, "MP2": 0.583, "CCSD(T)": 0.583, "ZBL": 0.597, "Kr–C": 0.608, "Molière": 0.684}, "formulas'_errors_in_%_of_r²SCAN's_area": {"ZBL": 2.4, "Kr–C": 4.3, "Molière": 17.3}, "nuclear_stopping": {"V on As": {"energy_in_the_laboratory_eV": 5040, "eV_Å²": {"r²SCAN": 1420.0, "ZBL": 1450.0}}, "As on V": {"energy_in_the_laboratory_eV": 7412, "eV_Å²": {"r²SCAN": 2080.0, "ZBL": 2130.0}}}}]}, "electronic_states": {"about": "In r²SCAN. The screening is the energy as a share of the bare nuclei's repulsion. The spin is the excess of electrons with one spin over those with the other, or 2S. Where S² is well over S(S + 1), the determinant mixes several spin states, and its spin needn't be the true ground state's. Other methods' spins are given where their lowest configuration's differs. A dipole is positive if the second atom's end is. The next configuration's energy is over the lowest's, and is given only where one that was run lies within 1 eV. It has to differ in its numbers of σ, π, δ or φ electrons, or of doubly filled orbitals.", "values": [{"distance_Å": 0.25, "screening": 0.186, "electrons": "24 σ, 24 π, 8 δ", "spin": 0, "S²": 0.0, "highest_filled_level_eV": -5.42, "dipole_D": 1.92, "starts_tried": 4}, {"distance_Å": 0.3, "screening": 0.145, "electrons": "24 σ, 24 π, 8 δ", "spin": 0, "S²": 0.0, "highest_filled_level_eV": -4.96, "dipole_D": -0.18, "starts_tried": 5}, {"distance_Å": 0.35, "screening": 0.117, "electrons": "24 σ, 24 π, 8 δ", "spin": 0, "S²": 0.0, "highest_filled_level_eV": -4.8, "dipole_D": -0.76, "starts_tried": 6}, {"distance_Å": 0.4, "screening": 0.0937, "electrons": "24 σ, 24 π, 8 δ", "spin": 0, "S²": 0.0, "highest_filled_level_eV": -5.81, "dipole_D": -2.79, "starts_tried": 8}, {"distance_Å": 0.45, "screening": 0.0732, "electrons": "24 σ, 24 π, 8 δ", "spin": 0, "S²": 0.0, "highest_filled_level_eV": -5.28, "dipole_D": -3.87, "starts_tried": 7}, {"distance_Å": 0.5, "screening": 0.0579, "electrons": "24 σ, 24 π, 8 δ", "spin": 0, "S²": 0.0, "highest_filled_level_eV": -4.94, "dipole_D": -4.31, "starts_tried": 7}, {"distance_Å": 0.6, "screening": 0.0382, "electrons": "24 σ, 24 π, 8 δ", "spin": 0, "S²": 0.0, "highest_filled_level_eV": -4.77, "dipole_D": -4.73, "starts_tried": 7}, {"distance_Å": 0.7, "screening": 0.0268, "electrons": "24 σ, 24 π, 8 δ", "spin": 0, "S²": 0.0, "highest_filled_level_eV": -4.83, "dipole_D": -4.83, "starts_tried": 8}, {"distance_Å": 0.8, "screening": 0.0193, "electrons": "24 σ, 24 π, 8 δ", "spin": 0, "S²": 0.0, "highest_filled_level_eV": -4.68, "dipole_D": -4.28, "starts_tried": 11}, {"distance_Å": 0.9, "screening": 0.0138, "electrons": "24 σ, 24 π, 8 δ", "spin": 0, "S²": 0.0, "highest_filled_level_eV": -3.12, "dipole_D": -3.47, "spin_in_other_methods": {"Hartree–Fock": 2}, "next_configuration_eV": 0.81, "starts_tried": 16}, {"distance_Å": 1.0, "screening": 0.0097, "electrons": "25 σ, 24 π, 7 δ", "spin": 2, "S²": 2.01, "highest_filled_level_eV": -3.69, "dipole_D": 0.05, "spin_in_other_methods": {"LDA": 0, "Hartree–Fock": 4, "MP2": 0}, "next_configuration_eV": 0.56, "starts_tried": 20}, {"distance_Å": 1.1, "screening": 0.00673, "electrons": "25 σ, 25 π, 6 δ", "spin": 4, "S²": 6.02, "highest_filled_level_eV": -3.32, "dipole_D": -0.91, "spin_in_other_methods": {"LDA": 2}, "next_configuration_eV": 0.22, "starts_tried": 22}, {"distance_Å": 1.2, "screening": 0.00457, "electrons": "26 σ, 24 π, 6 δ", "spin": 4, "S²": 6.03, "highest_filled_level_eV": -3.6, "dipole_D": 0.9, "next_configuration_eV": 0.62, "starts_tried": 29}, {"distance_Å": 1.3, "screening": 0.00308, "electrons": "26 σ, 24 π, 6 δ", "spin": 4, "S²": 6.03, "highest_filled_level_eV": -4.0, "dipole_D": -0.02, "starts_tried": 28}, {"distance_Å": 1.4, "screening": 0.00204, "electrons": "26 σ, 24 π, 6 δ", "spin": 4, "S²": 6.04, "highest_filled_level_eV": -3.95, "dipole_D": -0.82, "next_configuration_eV": 0.67, "starts_tried": 33}, {"distance_Å": 1.5, "screening": 0.0013, "electrons": "26 σ, 24 π, 6 δ", "spin": 4, "S²": 6.05, "highest_filled_level_eV": -3.74, "dipole_D": -1.48, "spin_in_other_methods": {"LDA": 2, "ωB97M-V": 2, "MP2": 2, "CCSD(T)": 2}, "next_configuration_eV": 0.2, "starts_tried": 41}, {"distance_Å": 1.6, "screening": 0.000713, "electrons": "27 σ, 24 π, 5 δ", "spin": 2, "S²": 2.04, "highest_filled_level_eV": -4.56, "dipole_D": -2.33, "spin_in_other_methods": {"Hartree–Fock": 4}, "next_configuration_eV": 0.33, "starts_tried": 38}, {"distance_Å": 1.8, "screening": -3.52e-05, "electrons": "27 σ, 24 π, 5 δ", "spin": 2, "S²": 2.12, "highest_filled_level_eV": -4.87, "dipole_D": -3.25, "spin_in_other_methods": {"MP2": 0}, "next_configuration_eV": 0.82, "starts_tried": 28}, {"distance_Å": 2.0, "screening": -0.000379, "electrons": "27 σ, 24 π, 5 δ", "spin": 2, "S²": 2.47, "highest_filled_level_eV": -5.0, "dipole_D": -3.83, "next_configuration_eV": 0.71, "starts_tried": 29}]}, "convergence_with_the_basis": [{"distance_Å": 0.4, "r²SCAN_eV": {"double_zeta": 2586.7, "triple_zeta": 2561.1, "quadruple_zeta": 2559.1}, "triple_over_quadruple_in_%": 0.1}, {"distance_Å": 0.8, "r²SCAN_eV": {"double_zeta": 267.7, "triple_zeta": 263.9, "quadruple_zeta": 263.3}, "triple_over_quadruple_in_%": 0.2}, {"distance_Å": 1.3, "r²SCAN_eV": {"double_zeta": 25.98, "triple_zeta": 25.9, "quadruple_zeta": 25.87}, "triple_over_quadruple_in_%": 0.1}, {"distance_Å": 1.6, "r²SCAN_eV": {"double_zeta": 4.782, "triple_zeta": 4.867, "quadruple_zeta": 4.855}, "triple_over_quadruple_in_%": 0.2}], "against_VASP": {"about": "How close VASP's PAW files can come. These are other runs than those above: r²SCAN without spin and with Fermi smearing of 0.3 eV, for the pair and its atoms, so that both codes treat spin and occupations alike. The values are free energies. VASP had its PBE-made files, a cubic box of 11 Å and the stated cutoff. Its error is against PySCF with all electrons, and includes those of its frozen cores, its overlapping spheres, its cutoff and its box, and that of PySCF's basis. The box's reached 3.5% in tests with Cs, at 3 eV. VASP's error is given as a percentage only where the all-electron repulsion is over 3 eV. A null is a run that didn't converge or finish, as VASP's may not where its spheres overlap far.", "values": [{"distance_Å": 0.9, "all_electrons_eV": 164.0, "VASP_eV": {"V and As at 400 eV": 59.92, "V_pv and As_d at 400 eV": 191.7, "V_sv_GW and As_sv_GW at 900 eV": 186.0}, "error_in_%": {"V and As at 400 eV": -63.5, "V_pv and As_d at 400 eV": 16.9, "V_sv_GW and As_sv_GW at 900 eV": 13.4}}, {"distance_Å": 1.0, "all_electrons_eV": 102.6, "VASP_eV": {"V and As at 400 eV": 42.53, "V_pv and As_d at 400 eV": 109.3, "V_sv_GW and As_sv_GW at 900 eV": 106.1}, "error_in_%": {"V and As at 400 eV": -58.5, "V_pv and As_d at 400 eV": 6.6, "V_sv_GW and As_sv_GW at 900 eV": 3.4}}, {"distance_Å": 1.1, "all_electrons_eV": 63.95, "VASP_eV": {"V and As at 400 eV": 30.4, "V_pv and As_d at 400 eV": 61.71, "V_sv_GW and As_sv_GW at 900 eV": 62.97}, "error_in_%": {"V and As at 400 eV": -52.5, "V_pv and As_d at 400 eV": -3.5, "V_sv_GW and As_sv_GW at 900 eV": -1.5}}, {"distance_Å": 1.2, "all_electrons_eV": 39.61, "VASP_eV": {"V and As at 400 eV": 21.6, "V_pv and As_d at 400 eV": 35.2, "V_sv_GW and As_sv_GW at 900 eV": 38.61}, "error_in_%": {"V and As at 400 eV": -45.5, "V_pv and As_d at 400 eV": -11.2, "V_sv_GW and As_sv_GW at 900 eV": -2.5}}, {"distance_Å": 1.3, "all_electrons_eV": 24.07, "VASP_eV": {"V and As at 400 eV": 14.84, "V_pv and As_d at 400 eV": 20.39, "V_sv_GW and As_sv_GW at 900 eV": 23.67}, "error_in_%": {"V and As at 400 eV": -38.3, "V_pv and As_d at 400 eV": -15.3, "V_sv_GW and As_sv_GW at 900 eV": -1.7}}, {"distance_Å": 1.4, "all_electrons_eV": 13.7, "VASP_eV": {"V and As at 400 eV": 9.346, "V_pv and As_d at 400 eV": 11.59, "V_sv_GW and As_sv_GW at 900 eV": 13.61}, "error_in_%": {"V and As at 400 eV": -31.8, "V_pv and As_d at 400 eV": -15.4, "V_sv_GW and As_sv_GW at 900 eV": -0.6}}, {"distance_Å": 1.5, "all_electrons_eV": 6.667, "VASP_eV": {"V and As at 400 eV": 4.862, "V_pv and As_d at 400 eV": 5.867, "V_sv_GW and As_sv_GW at 900 eV": 6.671}, "error_in_%": {"V and As at 400 eV": -27.1, "V_pv and As_d at 400 eV": -12.0, "V_sv_GW and As_sv_GW at 900 eV": 0.1}}, {"distance_Å": 1.6, "all_electrons_eV": 1.984, "VASP_eV": {"V and As at 400 eV": 1.341, "V_pv and As_d at 400 eV": 1.864, "V_sv_GW and As_sv_GW at 900 eV": 2.001}}, {"distance_Å": 1.8, "all_electrons_eV": -2.948, "VASP_eV": {"V and As at 400 eV": -3.018, "V_pv and As_d at 400 eV": -2.839, "V_sv_GW and As_sv_GW at 900 eV": -2.937}}, {"distance_Å": 2.0, "all_electrons_eV": -4.613, "VASP_eV": {"V and As at 400 eV": -4.651, "V_pv and As_d at 400 eV": -4.557, "V_sv_GW and As_sv_GW at 900 eV": -4.601}}, {"distance_Å": 2.2, "all_electrons_eV": -4.769, "VASP_eV": {"V and As at 400 eV": -4.795, "V_pv and As_d at 400 eV": -4.738, "V_sv_GW and As_sv_GW at 900 eV": -4.757}}]}, "run_times": ["a free atom's levels in PySCF, in r²SCAN and then Hartree–Fock, to choose its frozen core, 2 runs (1 atoms): 3 to 5 s each on 16 vCPUs (AMD EPYC, Intel Xeon).", "all-electron runs of a free atom in PySCF: a search of its configurations in r²SCAN, and then LDA, PBE0, ωB97M-V, Hartree–Fock, MP2 and CCSD(T), 2 runs (1 atoms): 35 to 179 s each on 16 vCPUs (AMD EPYC).", "all-electron runs of the pair at each distance in PySCF: a search of its configurations in r²SCAN, and then LDA, PBE0, ωB97M-V, Hartree–Fock, MP2 and CCSD(T) (2 atoms): 3,944 s on 32 vCPUs (AMD EPYC).", "a search of the pair's configurations, in all-electron Hartree–Fock in PySCF (2 atoms): 1,476 s on 16 vCPUs (AMD EPYC).", "all-electron runs of a free atom in PySCF, from each high-spin filling of its s and d orbitals: r²SCAN, LDA, PBE0, ωB97M-V, Hartree–Fock, MP2 and CCSD(T) (1 atoms): 87 s on 16 vCPUs (Intel Xeon).", "all-electron r²SCAN single points without spin in PySCF, of the pair and its atoms (2 atoms): 203 s on 16 vCPUs (AMD EPYC)."]}